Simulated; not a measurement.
{"formula": "SrF2", "space_group": "Fm-3m", "property": "relaxed structure and ground state", "method": {"name": "r²SCAN+D3", "program": "dft", "in_general": "The crystal is relaxed with density functional theory in a plane-wave PAW code, using r²SCAN+D3, with spin. That is r²SCAN, a meta-GGA functional, with the D3(BJ) correction for dispersion forces. DFT starts from a learned potential's guess (PET-MAD or PET-OMat) where that lies near the starting structure, and from the starting structure too where the guess goes far. A few collinear magnetic orders are tried wherever a moment survives, and the relaxation keeps the starting symmetry unless such an order lowers it. All this is at 0 K, for perfectly ordered crystals, without zero-point energy, spin–orbit coupling or a Hubbard U. D3 adds an attraction between pairs of atoms, whose strength goes by their elements and their numbers of neighbours. It is used with Becke–Johnson damping and without its three-body term. D4 has one, but its pair terms differ too, since they depend on charges and have other fitted numbers. In the binding between layers, chains or molecules, that difference outweighed the triples in about half of 38 crystals that we compared. For some elements the pairs' strength can change abruptly with the number of neighbours, which put steps of up to 75 meV per atom in the energies of their measured crystals as we scaled the cells. Such steps turned up with Cr, Mn, Fe, Co, Ni, Ge, Mo, Tc, Ru, Pd, In, Sn, W, Re, Tl and Pb, though seldom with some of them."}, "structure": {"cell": {"a": 5.772}, "sites": [["Sr", "4a", 0, 0, 0], ["F", "8c", 0.25, 0.25, 0.25]], "relaxed_in": "r²SCAN+D3", "starting_structure": "a measured one from the Crystallography Open Database", "before_relaxation": {"space_group": "Fm-3m", "cell": {"a": 5.8}, "sites": [["Sr", "4a", 0, 0, 0], ["F", "8c", 0.25, 0.25, 0.25]]}}, "values": {"volume_Å3_per_atom": 16.03, "density_g_per_cm3": 4.34, "formation_energy_eV_per_atom": -4.28, "band_gap_eV": 7.65, "least_direct_gap_eV": 7.75, "magnetic_order": "none"}, "measured": ["Measured at an unlisted temperature: a = 5.800 Å (Wyckoff, Crystal Structures, volume 1, 1963; COD 9009043). The relaxed volume is 1.4% smaller."], "notes_on_the_results": {"notes": ["Relaxed SrF₂: space group Fm-3m, 3 atoms in the primitive cell, 16.03 Å³ per atom, 4.34 g/cm³", "Neighbours: Sr has 8 F at 2.50 Å [SrF₈ cube]. F has 4 Sr at 2.50 Å.", "Formation energy: −4.280 eV per atom, from fcc Sr (space group Fm-3m, ferromagnetic in r²SCAN+D3, unlike the real metal; the moments lower it by about 8 meV per atom) and F₂ molecules.", "Magnetism: no moments survive from a start with parallel spins.", "Band gap (r²SCAN+D3): 7.65 eV, indirect, from X to Γ. The least direct gap is 7.75 eV, at Γ."]}, "run_times": {"this_calculation": ["r²SCAN+D3 single point, 2 runs (3 atoms): 1 s (9×9×9 k-mesh) and 3 s (6×6×6 k-mesh, spin-polarised) on 4 vCPUs (Intel Xeon).", "r²SCAN+D3 relaxation (3 atoms, 6×6×6 k-mesh, 4 steps): 3 s on 4 vCPUs (Intel Xeon).", "r²SCAN+D3 single point with band energies, 2 runs (3 atoms, 6×6×6 k-mesh): 1 s (bands at 52 k-points) and 1 s (bands at 5 k-points) on 4 vCPUs (Intel Xeon).", "s-dftd3, D3 dispersion energies at several volumes (3 atoms): 1 s on 4 vCPUs (AMD EPYC).", "Together these used 40 vCPU-seconds."]}}